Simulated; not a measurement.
{"material": "amorphous Si₄₆C₃₀H₂₄ at 1.806 g/cm³", "family": "covalent amorphous films", "design": {"base": "Si", "second": "C", "second_percent": 30, "third": "H", "third_percent": 24, "fourth": null, "fourth_percent": 0, "packing": 77}, "nominal_atomic_percent": {"C": 30.0, "H": 24.0, "Si": 46.0}, "method": "One cell of this glass, which learned potentials quenched from the melt and DFT then relaxed. One cell's values scatter about the glass's. Springs hindered gas molecules from forming while it was hot, and where there is Si they also hinder any O from bonding to C or H. The density is an input. So fast a quench leaves far more dangling bonds than a real film has, and the composition may really crystallise or unmix. VASP then calculated the cells in r²SCAN+rVV10 at one k-point, without spin. A cell counts as relaxed if no force is over 0.15 eV/Å. A learned potential proposes how the ions follow a strain or a field, and directions in which it slides are pinned. That can leave one cell's modulus a fifth too high. The moduli are Voigt's averages, an upper bound. Neighbours are counted within 0.4 Å of the sum of their covalent radii but not across four-membered rings, and their means are over the atoms other than hydrogen. The mean bond length averages each kind of bond's median, and leaves out bonds to hydrogen. The formation energy is from the elements' crystals and molecules, whose runs had their own cutoff and k-meshes, with no correction. The electrons' responses are plain r²SCAN's. The spectrum is of independent electrons on a finer mesh, with the empty bands raised by HSE06's shift. The index is at 633 nm, from ε∞ in a finite field, with that spectrum's dispersion. A defect's absorption can pull a cell's index below √ε∞.", "check_against_measurements": {"summary": "Against measurements on deposited films, at their measured densities, this method's mean error, and its root-mean-square error in a change, were: Young's modulus 15% high and 31% (9 cases, and 4 with no value); index 31% high and 76% (10 cases, and 7 with no value); dielectric constant κ 4% low and 23% (13 cases, and 1 with no value). Over amorphous materials of all sorts, they were 1% high and 2% for 50 bond lengths, and 1% high and 13% for 53 coordination numbers. The index did no better than predicting no change. No formation energy or thermal conductivity was compared.", "properties": {"Young's modulus": {"bar": "missed, with an error in a change of 31%, against a bar of 22% and 143% for predicting no change", "least_change_taken_as_resolved": "37%"}, "dielectric constant κ": {"bar": "missed, with an error in a change of 23%, against a bar of 15% and 40% for predicting no change", "least_change_taken_as_resolved": "27%"}, "mean bond length": {"bar": "missed, with an error in a change of 2.7% among films, against a bar of 2% and 22% for predicting no change", "least_change_taken_as_resolved": "4%"}, "mean coordination number": {"bar": "missed, with an error in a change of 13% (15% among films), against a bar of 10% and 69% for predicting no change", "least_change_taken_as_resolved": "17%"}}, "failed": {"refractive index": "an error in a change of 76%, against a bar of 3.5% and 18% for predicting no change"}}, "caution": "Some of these results are doubtful; see the notes after them.", "atoms_in_the_cell": {"C": 35, "H": 28, "Si": 54}, "density_g_per_cm3": 1.806, "youngs_modulus_gpa": 85.451, "mean_coordination": 3.933, "mean_bond_length_angstrom": 1.971, "formation_energy_ev_per_atom": 0.13, "pressure_gpa": -1.917, "bulk_modulus_gpa": 46.533, "shear_modulus_gpa": 35.785, "hse06_gap_between_levels_at_gamma_ev": 0.524, "failures": ["It gave no response to a field. Its ε∞ was very uneven or far too large, as a level in the gap can make it, and is left out."], "structure_from_the_learned_potential": {"cubic_cell_side_angstrom": 12.18, "positions_angstrom": {"C": [[3.561, 5.068, 8.638], [4.379, 3.452, 2.274], [4.975, 3.875, 6.309], [6.27, 9.265, 9.045], [4.592, 10.401, 1.462], [5.084, 0.639, 2.694], [1.617, 4.372, 6.396], [7.617, 7.896, 2.905], [8.152, 7.196, 9.54], [5.334, 6.724, 10.366], [6.986, 8.521, 12.09], [6.919, 2.538, 4.237], [6.807, 2.976, 1.16], [7.831, 5.008, 5.935], [6.126, 10.318, 4.278], [5.476, 5.888, 4.164], [4.957, 9.712, 6.504], [8.081, 5.143, 2.81], [5.71, 6.748, 7.301], [4.215, 11.367, 8.669], [3.225, 6.466, 5.801], [3.991, 9.477, 11.101], [4.332, 0.495, 11.505], [7.773, 8.403, 6.031], [7.424, 11.239, 7.184], [4.984, 3.845, 11.195], [7.697, 2.319, 10.453], [7.678, 5.296, 11.743], [4.811, 2.093, 8.871], [3.37, 8.239, 8.509], [6.676, 4.499, 8.789], [7.379, 10.733, 1.623], [5.485, 6.061, 1.266], [4.968, 0.676, 5.951], [7.328, 2.115, 7.241]], "H": [[8.689, 9.8, 10.333], [9.903, 6.949, 11.63], [3.326, 2.099, 4.313], [0.798, 4.874, 9.018], [12.152, 3.568, 4.346], [2.628, 1.116, 7.408], [10.458, 2.748, 10.75], [9.663, 0.488, 10.704], [3.461, 2.882, 2.113], [8.795, 9.978, 4.094], [9.872, 11.955, 1.735], [11.311, 3.144, 6.569], [2.905, 5.714, 11.296], [9.516, 3.705, 0.909], [9.89, 10.299, 6.333], [2.313, 10.312, 6.959], [2.583, 0.247, 1.457], [3.319, 10.026, 4.282], [9.93, 5.113, 10.096], [2.881, 11.974, 4.235], [9.502, 3.452, 4.39], [2.676, 2.495, 10.695], [1.903, 2.83, 8.609], [9.505, 8.992, 1.188], [9.795, 1.683, 8.677], [0.658, 6.363, 4.659], [0.892, 1.796, 5.675], [9.321, 3.935, 8.054]], "Si": [[4.059, 5.354, 10.429], [3.628, 11.241, 10.461], [4.711, 8.412, 9.822], [8.414, 0.079, 1.802], [7.415, 1.557, 0.071], [9.049, 6.091, 10.769], [7.923, 0.912, 4.154], [5.98, 11.224, 5.917], [6.084, 10.158, 0.303], [8.165, 4.289, 1.152], [9.36, 7.927, 8.363], [0.354, 3.179, 5.726], [10.61, 6.427, 7.322], [7.573, 9.139, 4.298], [4.577, 9.387, 4.745], [3.858, 6.689, 7.559], [4.948, 3.861, 8.168], [1.634, 8.194, 9.235], [3.971, 4.853, 3.364], [6.539, 6.323, 8.942], [1.392, 6.241, 5.95], [6.215, 8.51, 7.157], [7.949, 3.903, 7.507], [4.022, 0.019, 1.183], [4.04, 0.79, 7.693], [3.309, 4.537, 5.568], [7.583, 8.803, 10.305], [1.945, 9.704, 11.12], [9.104, 6.701, 3.343], [5.879, 2.348, 2.667], [8.801, 6.707, 5.803], [6.119, 12.083, 11.231], [6.176, 11.148, 8.768], [8.663, 9.774, 6.989], [5.302, 4.144, 0.826], [5.88, 11.09, 2.68], [3.567, 9.909, 7.64], [9.474, 1.844, 10.119], [3.983, 0.77, 4.309], [4.131, 2.213, 10.648], [3.49, 9.097, 0.698], [0.322, 7.675, 7.451], [4.195, 7.221, 4.34], [3.845, 6.913, 1.933], [5.976, 2.308, 5.873], [8.192, 0.639, 6.462], [6.854, 3.985, 10.58], [6.643, 1.579, 8.98], [8.13, 4.019, 4.313], [6.612, 6.309, 2.782], [6.02, 5.448, 5.902], [1.9, 4.26, 8.247], [6.347, 6.736, 11.958], [8.044, 8.978, 1.435]]}}, "structure_relaxed_by_dft": {"cubic_cell_side_angstrom": 12.18, "positions_angstrom": {"C": [[3.535, 5.096, 8.636], [4.356, 3.438, 2.268], [4.943, 3.877, 6.307], [6.288, 9.224, 9.034], [4.61, 10.378, 1.453], [5.086, 0.62, 2.697], [1.586, 4.429, 6.39], [7.619, 7.89, 2.919], [8.143, 7.141, 9.498], [5.324, 6.719, 10.37], [7.008, 8.504, 12.083], [6.881, 2.524, 4.25], [6.791, 2.976, 1.162], [7.818, 5.001, 5.921], [6.183, 10.349, 4.3], [5.451, 5.88, 4.156], [4.983, 9.736, 6.519], [8.088, 5.132, 2.813], [5.702, 6.747, 7.289], [4.248, 11.364, 8.684], [3.215, 6.492, 5.782], [3.997, 9.479, 11.092], [4.376, 0.488, 11.51], [7.785, 8.415, 6.059], [7.446, 11.278, 7.236], [4.971, 3.846, 11.188], [7.683, 2.336, 10.465], [7.667, 5.302, 11.747], [4.783, 2.103, 8.871], [3.368, 8.249, 8.509], [6.645, 4.493, 8.787], [7.381, 10.753, 1.589], [5.482, 6.061, 1.278], [4.953, 0.668, 5.975], [7.312, 2.125, 7.244]], "H": [[8.726, 9.756, 10.321], [9.942, 6.91, 11.557], [3.386, 2.125, 4.311], [0.761, 4.923, 9.011], [12.089, 3.577, 4.382], [2.593, 1.082, 7.449], [10.417, 2.644, 10.963], [9.557, 0.415, 10.619], [3.445, 2.851, 2.117], [8.843, 9.943, 4.079], [9.887, 12.012, 1.741], [11.341, 3.095, 6.632], [2.884, 5.698, 11.32], [9.5, 3.684, 0.88], [9.892, 10.34, 6.38], [2.335, 10.35, 6.973], [2.584, 0.213, 1.428], [3.392, 10.081, 4.298], [9.894, 5.01, 10.081], [2.825, 12.022, 4.236], [9.474, 3.389, 4.401], [2.659, 2.467, 10.713], [1.878, 2.86, 8.598], [9.517, 9.018, 1.19], [9.87, 1.823, 8.731], [0.648, 6.405, 4.644], [0.963, 1.835, 5.669], [9.295, 3.962, 8.06]], "Si": [[4.035, 5.363, 10.431], [3.603, 11.243, 10.465], [4.714, 8.401, 9.816], [8.424, 0.104, 1.786], [7.399, 1.566, 0.07], [9.054, 6.042, 10.734], [7.842, 0.868, 4.188], [6.019, 11.25, 5.956], [6.084, 10.127, 0.266], [8.163, 4.289, 1.157], [9.297, 7.803, 8.217], [0.352, 3.19, 5.747], [10.676, 6.314, 7.285], [7.603, 9.129, 4.308], [4.629, 9.41, 4.773], [3.854, 6.708, 7.544], [4.91, 3.882, 8.162], [1.615, 8.106, 9.212], [3.938, 4.844, 3.362], [6.512, 6.309, 8.931], [1.367, 6.307, 5.949], [6.215, 8.505, 7.144], [7.927, 3.92, 7.499], [4.035, 0.006, 1.176], [4.021, 0.781, 7.706], [3.289, 4.571, 5.568], [7.613, 8.759, 10.285], [1.958, 9.694, 11.082], [9.206, 6.711, 3.262], [5.863, 2.348, 2.677], [8.849, 6.683, 5.747], [6.161, 12.063, 11.188], [6.186, 11.095, 8.804], [8.678, 9.783, 7.037], [5.283, 4.138, 0.823], [5.891, 11.071, 2.675], [3.587, 9.917, 7.648], [9.469, 1.839, 10.162], [3.978, 0.76, 4.322], [4.122, 2.209, 10.653], [3.502, 9.076, 0.675], [0.268, 7.835, 7.356], [4.214, 7.259, 4.329], [3.863, 6.918, 1.974], [5.952, 2.309, 5.892], [8.332, 0.677, 6.514], [6.833, 4.004, 10.583], [6.631, 1.68, 8.965], [8.115, 3.999, 4.308], [6.621, 6.294, 2.791], [6.007, 5.443, 5.891], [1.868, 4.299, 8.241], [6.344, 6.73, 11.962], [8.053, 8.979, 1.442]]}}, "notes_on_the_results": {"known_limit": "A later test found that the cells of amorphous Si₄₆C₃₀H₂₄ at 1.806 g/cm³ (a packing of 77) have partly unmixed. On average, H is 52% of the atoms in a cell's richer half and 9% in the other, where a random mix would give about 31% and 17%. The means over the cells may therefore depend on their size, and needn't be a uniform film's. "}, "run_times": ["melt and quenches on learned NEPs in LAMMPS, and an anneal on PET-MAD-S 1.6, 6 runs (116 to 117 atoms): 3,105 to 3,529 s each on 4 vCPUs (Intel Xeon).", "r²SCAN+rVV10 relaxation in VASP, 5 runs (116 to 117 atoms): 528 to 1,181 s each on 16 vCPUs (AMD EPYC, Intel Xeon).", "r²SCAN response to a field in VASP, with no result, 2 runs: 77 to 131 s each on 16 vCPUs (AMD EPYC).", "r²SCAN+rVV10 elastic constants in VASP, 5 runs (116 to 117 atoms): 975 to 1,885 s each on 16 vCPUs (AMD EPYC, Intel Xeon).", "HSE06 levels in VASP, 4 runs (116 to 117 atoms): 80 to 166 s each on 16 vCPUs (AMD EPYC, Intel Xeon).", "r²SCAN optical spectrum in VASP, 4 runs (116 to 117 atoms): 387 to 829 s each on 16 vCPUs (AMD EPYC).", "r²SCAN response to a field in VASP, 2 runs (117 atoms): 907 to 1,704 s each on 16 vCPUs (AMD EPYC, Intel Xeon).", "r²SCAN response to a field in VASP (again, by damped steps, as the Born charges had missed their sum rule), 2 runs (117 atoms): 4,834 to 7,374 s each on 16 vCPUs (AMD EPYC, Intel Xeon).", "r²SCAN+rVV10 force constants in VASP, 2 runs (117 atoms): 550 to 868 s each on 16 vCPUs (AMD EPYC, Intel Xeon)."]}